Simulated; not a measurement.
{"formula": "LaBrCl", "space_group": "Cmcm", "property": "relaxed structure and formation energy", "method": {"name": "r²SCAN+rVV10", "program": "dft", "known_error": "On layered crystals in our tests, it missed measured formation enthalpies by 0.08 eV per atom and volumes by 1.9% on average. Its competing phases and elements may have used any of our builds. Put on one zero, their energies agreed within 0.13 meV per atom in nine of ten, but about one magnetic run in fifty ended in another state."}, "notes": ["The hull is built from a list of measured and predicted phases of these elements, in the same method. Most of those were relaxed by a learned potential and then loosely by DFT, which in a few left the potential's cell as it was.", "The states at the Fermi level are averaged over about 0.1 eV.", "The formation energy is relative to double hcp La, solid Br₂ and Cl₂ molecules.", "Our list of phases has no other structure of this formula, so none was compared."], "values": {"formation_energy_eV_per_atom": -2.283, "energy_above_hull_meV_per_atom": 42, "cohesive_energy_eV_per_atom": 4.62, "band_gap_eV": 0.0, "states_at_fermi_level_per_eV_per_atom": 0.3, "unenhanced_sommerfeld_coefficient_mJ_per_K2_per_mol_of_atoms": 0.71, "density_g_per_cm3": 5.13, "volume_Å3_per_atom": 27.45, "magnetic_order": "none", "dimensions_of_bonding": 2, "is_polar": false, "nearest_neighbours_Å": {"La–Cl": 3.01, "La–Br": 3.13}, "neighbours": {"La": "4 Cl (2 at 3.01 and 2 at 3.02 Å), 4 Br (2 at 3.13 and 2 at 3.14 Å) and 4 La at 3.65 Å [LaCl₄Br₄ cube]", "Br": "4 La (2 at 3.13 and 2 at 3.14 Å)", "Cl": "4 La (2 at 3.01 and 2 at 3.02 Å)"}, "lowest_mixture_of_other_formulas": [{"formula": "LaCl3", "space_group": "P6_3/m", "share_of_atoms": 0.444, "formation_energy_eV_per_atom": -2.871, "structure_is_from": "the Materials Project"}, {"formula": "LaBr", "space_group": "P6_3/mmc", "share_of_atoms": 0.296, "formation_energy_eV_per_atom": -1.605, "structure_is_by_analogy": true}, {"formula": "La2Br5", "space_group": "P2_1/m", "share_of_atoms": 0.259, "formation_energy_eV_per_atom": -2.213, "structure_is_from": "the Materials Project"}], "energy_above_that_mixture_meV_per_atom": 42}, "structure": {"cell": {"a": 5.148, "b": 12.391, "c": 5.164}, "sites": [["La", "4c", 0, 0.25, 0.25], ["Br", "4c", 0, 0.6059, 0.25], ["Cl", "4c", 0, 0.8765, 0.25]], "relaxed_in": "r²SCAN+rVV10", "before_relaxation": {"source": "a calculated one from the Alexandria database", "space_group": "P2_1/m", "cell": {"a": 5.171, "b": 5.173, "c": 7.644, "beta": 109.14}, "sites": [["La", "2e", 0.2501, 0.25, 0], ["Br", "2e", 0.8726, 0.25, 0.2528], ["Cl", "2e", 0.6463, 0.25, 0.7859]]}}, "notes_on_the_results": {"notes": ["DFT reaches this structure both by itself and after a learned potential has taken the relaxation's first steps. No distortion of lower symmetry was looked for, except any that an order of spins or orbitals brings, so the crystal may be unstable against one.", "The crystal's relaxation began in space group P2_1/m with 6 atoms in the primitive cell, and ended within 0.03 Å of the higher symmetry of space group Cmcm.", "Through its 4 Br and 4 Cl, La shares faces with 4 La, and edges with 4 La.", "The strongest bonds, judged by their lengths, form layers, and the shortest contact between those is Br–Br at 3.68 Å.", "No lower state came from starting with parallel or opposed spins. The first, coarse run had moments, which died in the relaxation."]}, "run_times": {"relaxation_and_ground_state": ["The learned potential PET-MAD, first guess at the structure, which DFT may not use (6 atoms): 8 s on 4 vCPUs (Intel Xeon).", "r²SCAN+rVV10 single point, 9 runs (6 atoms): from 12 s (120 k-points, light settings) to 23 s (120 k-points, spin-polarised, light settings) on 4 vCPUs (Intel Xeon), summing to 2.5 min.", "r²SCAN+rVV10 single point, 4 runs (12 atoms, spin-polarised, light settings): from 7 s (60 k-points) to 11 s (63 k-points) on 16 vCPUs (Intel Xeon), summing to 36 s.", "r²SCAN+rVV10 relaxation, 6 runs (6 atoms): from 6 s (96 k-points, 5 steps) to 41 s (252 k-points, spin-polarised, 8 steps) on 16 vCPUs (Intel Xeon), summing to 2.3 min.", "r²SCAN+rVV10 single point with band energies (6 atoms, 294 k-points, bands at 384 k-points): 15 s on 16 vCPUs (Intel Xeon).", "Together these used 61 vCPU-minutes."]}}